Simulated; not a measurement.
{"formula": "Sr6Sn2NS", "space_group": "Fm-3m", "property": "magnetic ground state among collinear orders", "method": {"name": "r²SCAN+rVV10", "program": "dft", "known_error": "On metals with no moment on V to Ni or in an f shell in our tests, it told rightly whether a magnet has a net moment or is an antiferromagnet in 4 of 7, gave moments to 7 of 18 that have no magnetic order, and made weak magnets' moments several times too large. Its competing phases and elements may have used any of our builds. Put on one zero, their energies agreed within 0.13 meV per atom in nine of ten, but about one magnetic run in fifty ended in another state."}, "notes": ["The values leave out spin–orbit coupling."], "structure": {"cell": {"a": 10.804}, "sites": [["Sr", "24e", 0.2359, 0, 0], ["Sn", "8c", 0.25, 0.25, 0.25], ["N", "4a", 0, 0, 0], ["S", "4b", 0.5, 0.5, 0.5]], "relaxed_in": "r²SCAN+rVV10", "starting_structure": "a calculated one from the Alexandria database"}, "values": {"magnetic_order": "none", "kind_of_order_is_decided_in_this_method": true, "net_moment_μB_per_formula_unit": 0.0}, "ground_state": {"method": "r²SCAN+rVV10", "program": "dft", "energy_above_hull_meV_per_atom": 45}, "notes_on_the_results": {"notes": ["No lower state came from starting with parallel or opposed spins."]}}